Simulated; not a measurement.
{"material": "amorphous Al₆₉Y₂₅Si₆ oxide", "family": "silicate glasses and oxynitrides", "design": {"base": "Al", "second": "Y", "second_percent": 25, "third": "Si", "third_percent": 6, "fourth": null, "fourth_percent": 0, "nitrogen": 0}, "nominal_atomic_percent": {"Al": 27.27, "O": 60.47, "Si": 2.37, "Y": 9.88}, "method": "One cell of this glass, which learned potentials quenched from the melt and DFT then relaxed. One cell's values scatter about the glass's. Springs kept the hot anions from pairing. So fast a quench leaves more disorder than a real glass has, and the composition may really crystallise or unmix. VASP then calculated the cells in r²SCAN+rVV10 at one k-point, without spin. A cell counts as relaxed if no force is over 0.15 eV/Å. A learned potential proposes how the ions follow a strain or a field, and directions in which it slides are pinned. That can leave one cell's modulus a fifth too high. The moduli are Voigt's averages, an upper bound. Neighbours are counted within 1.32 times the cation's usual distance to its three nearest anions, and their means are over the cations. The mean bond length averages each kind of bond's median. The formation energy is from the elements' crystals and molecules, whose runs had their own cutoff and k-meshes, with no correction. The electrons' responses are plain r²SCAN's. The spectrum is of independent electrons on a finer mesh, with the empty bands raised by HSE06's shift. Tauc's line is fitted where α is 30,000 to 200,000 per cm, and no gap is given where it ends well below the cells' lowest transitions. The index is at 633 nm, from ε∞ in a finite field, with that spectrum's dispersion.", "check_against_measurements": {"summary": "Against measurements on dense films and bulk glasses of oxides and oxynitrides, this method's mean error, and its root-mean-square error in a change, were: density 1% low and 5% (45 cases); Young's modulus 18% low and 21% (29 cases); index 1% high and 3% (34 cases); dielectric constant κ 3% low and 37% (76 cases); Tauc gap 13% low and 23% (31 cases, and 1 with no value). Over amorphous materials of all sorts, they were 1% high and 2% for 50 bond lengths, and 1% high and 13% for 53 coordination numbers. No formation energy or thermal conductivity was compared.", "properties": {"density": {"bar": "met", "least_change_taken_as_resolved": "12%"}, "Young's modulus": {"bar": "missed, with an error in a change of 21% (23% among films), against a bar of 11% and 64% for predicting no change", "least_change_taken_as_resolved": "26%"}, "refractive index": {"bar": "missed, with an error in a change of 4.1% among films, against a bar of 3.5% and 19% for predicting no change", "least_change_taken_as_resolved": "7%"}, "dielectric constant κ": {"bar": "missed, with an error in a change of 37% (45% among films), against a bar of 15% and 90% for predicting no change", "least_change_taken_as_resolved": "45%"}, "Tauc gap": {"bar": "missed, with an error in a change of 23%, against a bar of 9% and 39% for predicting no change", "least_change_taken_as_resolved": "26%"}, "mean bond length": {"bar": "missed, with an error in a change of 2.7% among films, against a bar of 2% and 22% for predicting no change", "least_change_taken_as_resolved": "4%"}, "mean coordination number": {"bar": "missed, with an error in a change of 13% (15% among films), against a bar of 10% and 69% for predicting no change", "least_change_taken_as_resolved": "17%"}}}, "atoms_in_the_cell": {"Al": 26, "O": 60, "Si": 3, "Y": 10}, "density_g_per_cm3": 3.903, "youngs_modulus_gpa": 164.739, "mean_coordination": 5.308, "mean_bond_length_angstrom": 1.989, "formation_energy_ev_per_atom": -3.404, "static_dielectric_constant": 11.241, "refractive_index": 1.771, "tauc_gap_ev": 6.046, "bulk_modulus_gpa": 122.002, "shear_modulus_gpa": 64.606, "electronic_dielectric_constant": 3.083, "hse06_gap_between_levels_at_gamma_ev": 5.773, "failures": [], "structure_from_the_learned_potential": {"cubic_cell_side_angstrom": 10.398, "positions_angstrom": {"Al": [[8.642, 6.009, 9.872], [0.9, 2.486, 1.176], [5.499, 7.587, 2.029], [9.775, 0.624, 3.146], [6.852, 8.241, 6.773], [6.573, 4.706, 3.192], [0.603, 5.713, 1.764], [2.293, 7.671, 3.053], [2.882, 4.564, 2.939], [2.339, 5.592, 6.485], [8.088, 5.765, 5.564], [6.275, 0.053, 1.832], [7.175, 3.808, 8.123], [8.0, 3.022, 5.054], [2.018, 8.688, 7.84], [1.226, 9.919, 5.187], [1.188, 6.432, 8.84], [3.062, 6.868, 0.472], [7.596, 1.215, 9.643], [3.692, 0.432, 6.321], [10.095, 7.7, 7.107], [1.833, 1.482, 9.139], [2.367, 4.203, 9.918], [0.564, 5.953, 4.515], [4.642, 2.789, 4.133], [8.1, 9.049, 9.167]], "O": [[2.942, 7.444, 9.065], [4.772, 7.445, 0.438], [2.299, 6.597, 4.687], [6.742, 6.871, 5.705], [8.386, 7.737, 10.243], [9.604, 2.663, 5.845], [0.822, 1.706, 7.7], [6.575, 0.345, 3.508], [4.042, 5.902, 6.627], [2.647, 6.144, 2.133], [1.99, 9.249, 3.808], [2.219, 8.447, 1.267], [8.224, 4.774, 4.124], [9.346, 5.754, 1.09], [3.918, 5.029, 10.271], [4.73, 4.495, 2.805], [5.758, 7.919, 8.071], [3.098, 3.592, 4.473], [6.754, 8.796, 1.794], [4.742, 0.006, 0.94], [2.024, 4.865, 8.212], [2.238, 0.942, 5.506], [5.409, 3.631, 7.741], [3.341, 9.102, 6.575], [9.158, 0.082, 9.35], [9.596, 6.742, 5.6], [0.43, 8.128, 8.894], [0.595, 9.276, 6.702], [2.432, 3.532, 1.415], [8.457, 8.57, 7.435], [6.712, 10.103, 9.235], [1.426, 5.825, 0.114], [5.955, 2.204, 9.687], [0.904, 4.604, 3.207], [10.035, 0.171, 4.794], [8.275, 2.461, 8.513], [0.929, 4.696, 5.848], [7.95, 4.381, 6.656], [4.23, 8.03, 3.192], [0.321, 7.048, 2.997], [4.826, 1.229, 5.198], [2.367, 10.126, 8.879], [7.482, 1.216, 1.085], [4.318, 1.849, 2.67], [4.549, 0.937, 7.776], [7.012, 3.639, 1.793], [9.6, 9.691, 2.024], [3.393, 2.578, 9.312], [0.974, 3.09, 9.797], [8.61, 2.054, 3.369], [1.602, 0.95, 0.502], [0.898, 1.565, 2.808], [6.652, 6.405, 2.659], [9.821, 5.85, 8.531], [1.42, 7.019, 7.09], [7.434, 1.349, 5.846], [6.08, 9.448, 5.767], [9.548, 2.792, 1.1], [7.178, 5.189, 9.242], [6.274, 3.378, 4.474]], "Si": [[4.822, 2.331, 8.521], [8.186, 2.534, 1.861], [6.31, 0.501, 5.053]], "Y": [[1.093, 2.708, 4.727], [4.805, 3.186, 1.023], [9.416, 0.709, 6.961], [2.95, 0.178, 2.251], [4.979, 5.955, 8.603], [0.487, 9.471, 0.199], [10.302, 3.746, 7.742], [8.557, 7.613, 2.169], [4.588, 9.33, 9.421], [4.416, 7.568, 5.334]]}}, "structure_relaxed_by_dft": {"cubic_cell_side_angstrom": 10.388, "positions_angstrom": {"Al": [[8.637, 6.009, 9.857], [0.896, 2.476, 1.17], [5.494, 7.589, 2.028], [9.754, 0.618, 3.142], [6.851, 8.233, 6.767], [6.565, 4.707, 3.203], [0.611, 5.698, 1.756], [2.284, 7.658, 3.042], [2.868, 4.556, 2.951], [2.342, 5.585, 6.46], [8.084, 5.758, 5.559], [6.271, 0.06, 1.829], [7.165, 3.807, 8.117], [7.99, 3.019, 5.06], [2.016, 8.678, 7.824], [1.213, 9.905, 5.177], [1.198, 6.423, 8.821], [3.063, 6.844, 0.468], [7.598, 1.224, 9.638], [3.681, 0.43, 6.315], [10.083, 7.686, 7.104], [1.838, 1.474, 9.126], [2.369, 4.192, 9.906], [0.555, 5.945, 4.507], [4.635, 2.792, 4.143], [8.083, 9.046, 9.162]], "O": [[2.945, 7.424, 9.048], [4.771, 7.431, 0.438], [2.301, 6.573, 4.67], [6.738, 6.86, 5.706], [8.386, 7.734, 10.233], [9.594, 2.659, 5.851], [0.827, 1.702, 7.685], [6.562, 0.354, 3.506], [4.046, 5.905, 6.611], [2.643, 6.128, 2.129], [1.972, 9.233, 3.798], [2.21, 8.42, 1.254], [8.227, 4.764, 4.12], [9.349, 5.75, 1.079], [3.918, 5.028, 10.267], [4.718, 4.491, 2.824], [5.77, 7.912, 8.075], [3.087, 3.588, 4.489], [6.753, 8.793, 1.789], [4.736, 0.012, 0.94], [2.029, 4.855, 8.197], [2.233, 0.932, 5.483], [5.404, 3.626, 7.727], [3.34, 9.087, 6.566], [9.149, 0.086, 9.348], [9.588, 6.741, 5.589], [0.442, 8.12, 8.88], [0.592, 9.263, 6.692], [2.418, 3.528, 1.414], [8.452, 8.561, 7.436], [6.702, 10.108, 9.229], [1.431, 5.815, 0.106], [5.958, 2.214, 9.679], [0.898, 4.594, 3.205], [10.012, 0.167, 4.789], [8.273, 2.465, 8.507], [0.918, 4.694, 5.842], [7.938, 4.374, 6.648], [4.214, 8.038, 3.177], [0.33, 7.038, 2.988], [4.817, 1.235, 5.2], [2.372, 10.113, 8.864], [7.474, 1.226, 1.089], [4.31, 1.852, 2.676], [4.548, 0.933, 7.765], [7.002, 3.649, 1.8], [9.585, 9.673, 2.023], [3.39, 2.575, 9.303], [0.976, 3.082, 9.785], [8.603, 2.059, 3.375], [1.599, 0.94, 0.496], [0.889, 1.555, 2.799], [6.638, 6.408, 2.682], [9.81, 5.86, 8.507], [1.425, 7.009, 7.073], [7.428, 1.352, 5.848], [6.076, 9.435, 5.76], [9.54, 2.796, 1.099], [7.172, 5.189, 9.234], [6.268, 3.38, 4.478]], "Si": [[4.822, 2.326, 8.512], [8.176, 2.544, 1.865], [6.301, 0.506, 5.055]], "Y": [[1.076, 2.706, 4.721], [4.804, 3.192, 1.032], [9.405, 0.705, 6.958], [2.948, 0.183, 2.26], [4.975, 5.956, 8.591], [0.478, 9.453, 0.202], [10.294, 3.736, 7.737], [8.55, 7.605, 2.172], [4.58, 9.321, 9.417], [4.427, 7.559, 5.313]]}}, "run_times": ["melt and quench on the learned potential PET-MAD-S 1.6 (with VASP's single points, to correct its pressure), 6 runs (99 to 104 atoms): 4,656 to 5,374 s each on 4 vCPUs (AMD EPYC).", "r²SCAN+rVV10 relaxation in VASP, 6 runs (99 to 104 atoms): 205 to 438 s each on 16 vCPUs (AMD EPYC).", "r²SCAN response to a field in VASP, 4 runs (99 to 104 atoms): 743 to 1,232 s each on 16 vCPUs (AMD EPYC, Intel Xeon).", "r²SCAN+rVV10 force constants in VASP, 4 runs (99 to 104 atoms): 530 to 794 s each on 16 vCPUs (AMD EPYC).", "r²SCAN+rVV10 elastic constants in VASP, 6 runs (99 to 104 atoms): 713 to 954 s each on 16 vCPUs (AMD EPYC, Intel Xeon).", "HSE06 levels in VASP, 4 runs (99 to 104 atoms): 152 to 205 s each on 16 vCPUs (AMD EPYC, Intel Xeon).", "r²SCAN optical spectrum in VASP, 4 runs (99 to 104 atoms): 536 to 1,183 s each on 16 vCPUs (AMD EPYC)."]}